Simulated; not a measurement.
{"guest": "O", "face": "Mo₃Si(110)", "about": "O in place of Si, from the face inwards. That bears on whether it gathers at the face of a growing film of Mo3Si, or is buried in it. The face was cut from the crystal with a = 4.89 Å, with Si outermost.", "method": "Plane-wave PAW DFT in VASP 6.6.1, with its usual datasets at 450 eV. rev-vdW-DF2 made the structures, from the proposals of the learned potential PET-MAD. RPBE, BEEF-vdW and r²SCAN+rVV10 are single points on those, with all lengths scaled to each one's own lattice. The face is an ideal one, in a small cell with no other defect, and energies are electronic unless they say otherwise. The slab is Mo36Si16, 10.1 Å thick with its lowest 16 atoms held, in a cell of 0.68 nm² by 23.9 Å. Its k-mesh is 3×3 for structures and 4×4 shifted for energies, which are extrapolated from a Gaussian smearing of 0.2 eV, and have a dipole correction. The slab's runs have no spin, and each state was tested for a magnet from one start in rev-vdW-DF2. Against rev-vdW-DF2's, lengths are +0.8% in RPBE, +0.4% in BEEF-vdW, -0.2% in r²SCAN+rVV10. The guest is counted from H2O less H2, in the gas, and the atom that it replaces from solid Si, which needn't be in equilibrium with this compound.", "search": "One Si atom was replaced in each of 2 of its planes. At each site, PET-MAD relaxed 32 starts up to 1.5 Å off the site, and DFT the lowest one or two that stayed within 2.4 Å of it and left the other atoms on theirs. Any structure in which whole planes of the film had slid was set aside, even if lower, since these values are for the unfaulted film. The guest may be lower between the atoms, on top of the face, or where a neighbour has filled the site, none of which is sought here, and nor is any barrier.", "known_errors": ["Our check against measurements, mostly quoted ones, had only lone atoms in pure metals, with no halogen and only two on a lattice site. It added the interstitials' zero-point energies. For the deepest H's energy against the enthalpy of solution in the bulk, in 14 cases (H), rev-vdW-DF2 was off by a mean 0.11 eV (24% of their mean size), and by 21% in the changes between them, which met our mark. The first figure is 42% in RPBE, 52% in BEEF-vdW and 23% in r²SCAN+rVV10. For the face's state against the deepest, beside the enthalpy of segregation, in 15 cases (C, S, Si and H), rev-vdW-DF2 was off by a mean 0.29 eV (23% of their mean size), and by 56% in the changes between them, which missed our mark. The first figure is 25% in RPBE, 25% in BEEF-vdW and 30% in r²SCAN+rVV10. Those on a lattice site were off by 0.70 eV (50%) and 0.75 eV (79%), against measurements that we had marked beforehand as weak.", "In random samples, the differences between a case's states and tops moved by a mean 0.01 eV (1% of their mean size) and at most 0.10 eV, in 174 cases, with two more k-points each way in rev-vdW-DF2. Lone atoms' formation energies then moved by a mean 0.01 eV (1% of their mean size) and at most 0.14 eV, in 171 cases. The Bader charges' grid wasn't tested.", "Our DFT code, a second code with its own datasets, differed on the energies between states and tops by a mean 0.02 eV (1% of their mean size) and at most 0.14 eV, in 122 cases, and in r²SCAN+rVV10 by a mean 0.02 eV (1% of their mean size) and at most 0.15 eV, in 122 cases. It didn't repeat the formation energies.", "On lattice sites, a larger slab moved those differences in rev-vdW-DF2 by a mean 0.11 eV (13% of their mean size) and at most 0.53 eV, in 18 cases, and the formation energies by a mean 0.09 eV (5% of their mean size) and at most 0.59 eV, in 20 cases.", "Between the atoms, a larger slab moved those differences in rev-vdW-DF2 by a mean 0.08 eV (4% of their mean size) and at most 0.37 eV, in 9 cases, and the formation energies by a mean 0.05 eV (4% of their mean size) and at most 0.20 eV, in 9 cases.", "With three times the starts, on the same potential, 1 of 119 states and 1 of 15 tops were new or over 0.05 eV lower."], "sites": [{"site_under_the_outermost_atoms_Å": 0.0, "the_guest_lies": "beside or over the vacancy, rather than in it", "formation_energy_eV": {"rev-vdW-DF2": 1.35, "RPBE": 1.79, "BEEF-vdW": 1.49, "r²SCAN+rVV10": 1.53, "range": "0.44 eV, 29% of their mean size", "signs": "agree"}, "energy_over_that_at_3.2_Å_eV": {"rev-vdW-DF2": -2.43, "RPBE": -2.53, "BEEF-vdW": -2.65, "r²SCAN+rVV10": -2.6, "range": "0.22 eV, 9% of their mean size", "signs": "agree"}, "in_rev-vdW-DF2": {"move_off_the_site_Å": 0.84, "height_over_the_clean_face's_outermost_atoms_Å": -0.24, "nearest_neighbours_Å": {"Mo": [2.05, 2.06, 2.31, 2.31]}, "bader_charge_e": -1.09, "largest_move_of_a_film_atom_Å": 0.24, "it_and_its_neighbours_Å": "O 0.00 0.00 -0.24; Mo 0.02 -0.01 -2.29; Mo 1.66 -1.18 -0.57; Mo 1.26 1.90 -0.58; Mo -1.37 -1.83 -0.58"}}, {"site_under_the_outermost_atoms_Å": 3.2, "the_guest_lies": "beside or over the vacancy, rather than in it", "formation_energy_eV": {"rev-vdW-DF2": 3.78, "RPBE": 4.32, "BEEF-vdW": 4.14, "r²SCAN+rVV10": 4.12, "range": "0.54 eV, 13% of their mean size", "signs": "agree"}, "in_rev-vdW-DF2": {"move_off_the_site_Å": 1.12, "height_over_the_clean_face's_outermost_atoms_Å": -2.23, "nearest_neighbours_Å": {"Mo": [1.99, 2.11, 2.13, 2.28]}, "bader_charge_e": -1.08, "largest_move_of_a_film_atom_Å": 0.24, "it_and_its_neighbours_Å": "O 0.00 0.00 -2.23; Mo -0.57 -0.06 -0.33; Mo -1.90 0.88 -2.43; Mo 0.70 2.01 -2.37; Mo 2.12 -0.50 -1.58"}}], "run_times": ["rev-vdW-DF2 single points on a crystal at several volumes in VASP, 2 runs (2 to 8 atoms): 395 to 710 s each on 16 vCPUs (AMD EPYC).", "RPBE single points on a crystal at several volumes in VASP, 2 runs (2 to 8 atoms): 23 to 120 s each on 16 vCPUs (AMD EPYC).", "BEEF-vdW single points on a crystal at several volumes in VASP, 2 runs (2 to 8 atoms): 395 to 517 s each on 16 vCPUs (AMD EPYC, Intel Xeon).", "r²SCAN+rVV10 single points on a crystal at several volumes in VASP, 2 runs (2 to 8 atoms): 367 to 455 s each on 16 vCPUs (AMD EPYC).", "a search with the learned potential PET-MAD, 3 runs (52 atoms): 41 to 264 s each on 16 vCPUs (AMD EPYC).", "rev-vdW-DF2 relaxation of a slab in VASP, with the learned potential PET-MAD choosing the steps, 6 runs (52 atoms): 652 to 1,530 s each on 16 vCPUs (AMD EPYC, Intel Xeon).", "rev-vdW-DF2 single point on a slab in VASP, with Bader's charges by critic2, 4 runs (52 atoms): 466 to 1,091 s each on 16 vCPUs (AMD EPYC, Intel Xeon).", "RPBE, BEEF-vdW and r²SCAN+rVV10 single points on a slab in VASP, 3 runs (52 atoms): 2,684 to 2,881 s each on 16 vCPUs (AMD EPYC).", "rev-vdW-DF2 test for spin in VASP, 3 runs (52 atoms): 1,137 to 1,651 s each on 16 vCPUs (AMD EPYC, Intel Xeon).", "rev-vdW-DF2 relaxation of a molecule, and its single points in four functionals, in VASP, 2 runs (2 to 3 atoms): 132 to 209 s each on 16 vCPUs (AMD EPYC)."]}